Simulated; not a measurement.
{"formula": "Bi3In5S12", "space_group": "C2/m", "property": "point defect", "of": {"defect": "S vacancy", "site": ["S", "4i", 0.193, 0, 0.3482]}, "method": {"name": "HSE06 supercell at one k-point, with the atoms held where r²SCAN left them after a search in PBEsol, and corrected for its size", "program": "VASP 6.6.1, with our DFT code for the band gap and the permittivities, and pydefect 0.10.1 for the correction", "known_error": "Seven anion vacancies' levels were 0.5 eV from measured ones on average."}, "notes": ["The remaining notes are on the crystal's structure and ground state.", "With spin–orbit coupling a gap in r²SCAN is usually too narrow, so it needn't be nearer the real one than the gap without."], "caution": "Some of these results are doubtful; see the notes after them.", "values": {"host_band_gap_eV": 2.09, "stable_charges": [2, 0], "further_charges_may_be_stable": true, "transition_levels": [{"charges": "+2/0", "above_valence_band_eV": 1.63, "below_conduction_band_eV": 0.45}]}, "structure": {"cell": {"a": 33.423, "b": 3.892, "c": 14.464, "beta": 90.36}, "sites": [["Bi", "4i", 0.1344, 0, 0.4855], ["Bi", "4i", 0.3228, 0, 0.7699], ["Bi", "4i", 0.447, 0, 0.2902], ["In", "2a", 0, 0, 0], ["In", "2c", 0, 0, 0.5], ["In", "4i", 0.0698, 0, 0.22], ["In", "4i", 0.2179, 0, 0.9161], ["In", "4i", 0.3264, 0, 0.2799], ["In", "4i", 0.4022, 0, 0.0059], ["S", "4i", 0.0057, 0, 0.3187], ["S", "4i", 0.0621, 0, 0.9013], ["S", "4i", 0.1144, 0, 0.6816], ["S", "4i", 0.1251, 0, 0.1028], ["S", "4i", 0.193, 0, 0.3482], ["S", "4i", 0.2217, 0, 0.7372], ["S", "4i", 0.2277, 0, 0.0902], ["S", "4i", 0.3185, 0, 0.4591], ["S", "4i", 0.3376, 0, 0.1016], ["S", "4i", 0.397, 0, 0.6897], ["S", "4i", 0.4472, 0, 0.4729], ["S", "4i", 0.4661, 0, 0.8947]], "relaxed_in": "r²SCAN", "starting_structure": "a calculated one from the Materials Project"}, "ground_state": {"method": "r²SCAN", "program": "our DFT code", "energy_above_hull_meV_per_atom": 10, "magnetic_order": "none"}, "notes_on_the_results": {"notes": ["Charges from +2 to 0 were calculated, in a supercell of 120 atoms whose images lie 11.7 Å apart. There, at one mean-value k-point, away from Γ, VASP relaxed nine defect structures with PBEsol, and then, with r²SCAN, the best at each charge that the defect held. A relaxation stops, often at its first step in the second functional, once it is predicted to gain under 4 meV more in the first or 8 meV in the second, and that gain is counted. One that runs out of steps may have up to 50 meV left. The size correction (after Kumagai and Oba) uses a static permittivity of 28 to 62 by axis. Of three sites it is on the one that is lowest at a charge of +2, by 1.01 and 1.19 eV in PBEsol. Its other charges were started only there, and on another site its levels may differ. Of the twelve sites that S has, only three were calculated.", "VASP then ran HSE06 on three of the defect's structures and on the perfect cell, with the atoms held. Those are the states that were stable in r²SCAN or might become so, and the hybrid hasn't tested any other charge. The valence-band top is the perfect cell's highest level, moved by r²SCAN's step from its k-point to the true top, and the gap of 2.1 eV is HSE06's by our DFT code. These values leave out spin–orbit coupling, which narrows the ground state's gap by 0.12 eV.", "As the Fermi level rises through the gap, the defect's charge goes from +2 to 0. (+2/0) lies 1.63 eV above the valence-band top and 0.45 eV below the conduction-band bottom. It takes more than one electron at once (negative U), and there the charge +1 lies 0.16 eV higher. No negative state was found to be stable in the gap.", "Counting from the valence-band top, the study from r²SCAN's energies, in the same gap, has (+2/0) at 1.59 eV.", "At a charge of +2, its 3 nearest Bi (at first 2.64 to 2.80 Å away) move about 0.45 Å outwards. At a charge of 0, its 3 nearest Bi (at first 2.64 to 2.80 Å away) move by up to 0.5 Å outwards and 0.2 Å inwards.", "No run was made at a negative charge, since the search stops where PBEsol shows no level of the defect's own for more electrons, so such a state isn't ruled out.", "The remaining notes are on the crystal's structure and ground state.", "The ground state's band edges weren't searched for again with spin–orbit coupling, so its gap with that may be too wide.", "Spin–orbit coupling narrows the gap in r²SCAN little, if at all. In our tests on such compounds of Pb, Bi or Po, that gap was typically 20 to 30% narrower than HSE06's, which may itself be too wide."]}, "run_times": {"this_property": ["Our DFT code, r²SCAN single point (40 atoms, 20 k-points): 7 s on 16 vCPUs (AMD EPYC).", "Our DFT code, HSE06 single point with band energies (40 atoms, 10 k-points, bands at 4 k-points): 4.7 min on 32 vCPUs (AMD EPYC).", "Our DFT code, r²SCAN single point with band energies (40 atoms, 40 k-points, bands at 4 k-points): 12 s on 16 vCPUs (AMD EPYC).", "Our DFT code, r²SCAN DFPT Γ-point phonons, permittivity and Born charges with their ground state (40 atoms, 40 k-points, further k-points of its own for the field's response): 10 min on 16 vCPUs (AMD EPYC).", "Our DFT code, r²SCAN DFPT Γ-point phonons with their ground state (40 atoms, 96 k-points): 39 min on 16 vCPUs (AMD EPYC).", "pydefect, finite-size charge corrections, 12 runs: 2 to 9 s each on 4 vCPUs (AMD EPYC), summing to 41 s.", "Its runs, timed or not, include those on the perfect crystal, and the semilocal search for the defect's structures."]}}